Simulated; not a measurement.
{"formula": "Sr4As2N", "space_group": "I4/mmm", "property": "electric field gradients and quadrupole couplings", "method": {"name": "r²SCAN+rVV10", "program": "dft", "known_error": "In our tests on 74 crystals, none a known magnet or with a U, 83 quadrupole couplings lay typically 10% from the measured ones, but small ones can be far off, and in four salts with nearly degenerate d orbitals Fe's Mössbauer splittings were mostly 1.6 to 3 times too large."}, "notes": ["The gradients are for atoms at rest. Vzz is the tensor's principal value of largest size. A coupling is the size of eQVzz/h, for the isotope's tabulated quadrupole moment Q (Stone, IAEA, INDC(NDS)-0833, 2021). A site's number counts its element's sites in the structure's order.", "The gradients are those of the magnetic state, whose order, uneven filling of the orbitals or slight distortion can give a site a gradient or an asymmetry that the structure's symmetry forbids. Where it makes a site's atoms differ, the largest is given. An NQR line leaves out the hyperfine field of that order, which would split it.", "The remaining notes are on the crystal's structure and ground state.", "r²SCAN+rVV10 can give a metal moments that are too large, or that the real one lacks, and can choose the wrong order."], "caution": "Some of these results are doubtful; see the notes after them.", "structure": {"cell": {"a": 4.9, "c": 16.203}, "sites": [["Sr", "4c", 0, 0.5, 0], ["Sr", "4e", 0, 0, 0.171], ["As", "4e", 0, 0, 0.3639], ["N", "2a", 0, 0, 0]], "relaxed_in": "r²SCAN+rVV10", "starting_structure": "a calculated one from the Alexandria database"}, "values": {"sites": {"Sr1": {"Vzz_1e21_V_per_m2": -12.9, "asymmetry": 0.01, "isotope": "87Sr", "quadrupole_coupling_size_MHz": 95.2, "highest_NQR_line_MHz": 15.9}, "Sr2": {"Vzz_1e21_V_per_m2": -7.55, "asymmetry": 0.0, "isotope": "87Sr", "quadrupole_coupling_size_MHz": 55.7, "highest_NQR_line_MHz": 9.28}, "As": {"Vzz_1e21_V_per_m2": -2.49, "asymmetry": 0.0, "Vzz_axis": "along c (towards a neighbouring Sr)", "isotope": "75As", "quadrupole_coupling_size_MHz": 18.7, "highest_NQR_line_MHz": 9.36}, "N": {"Vzz_1e21_V_per_m2": -0.19, "asymmetry": 0.0, "isotope": "14N", "quadrupole_coupling_size_MHz": 0.096, "highest_NQR_line_MHz": 0.072}}}, "ground_state": {"method": "r²SCAN+rVV10", "program": "dft", "energy_above_hull_meV_per_atom": 75, "magnetic_order": "ferromagnetic", "kind_of_order_is_decided_in_this_method": false}, "notes_on_the_results": {"notes": ["By Löwdin's projections, As's p orbital along the axis of Vzz holds 1.34 electrons, and the two across it 1.33 each on average. These counts move charge from anions to cations, so they compare only between sites with like neighbours, and to about 0.03 electron. In our tests an imbalance of under 0.2 electron followed the gradient poorly.", "At Sr1, Sr2 and N, a coarser mesh of k-points may change the gradient by up to a quarter, or by 0.04 × 10²¹ V/m² where it is small.", "The remaining notes are on the crystal's structure and ground state.", "The magnetic order is undecided, since the lowest states are too close to rank with confidence."]}, "run_times": {"this_property": ["r²SCAN+rVV10 single point with electric field gradients, 2 runs (7 atoms, spin-polarised): 23 s (972 k-points) and 33 s (2,304 k-points) on 16 vCPUs (AMD EPYC).", "r²SCAN+rVV10 single point (7 atoms, 576 k-points, spin-polarised): 23 s on 16 vCPUs (AMD EPYC).", "Together these used 21 vCPU-minutes."]}}